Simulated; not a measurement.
{"film": "amorphous In–Ga–Zn oxide (In:Ga:Zn = 3:2:1)", "defect": "one added H", "method": "Plane-wave PAW DFT in VASP 6.6.1, with the potentials In_d, Ga_d_GW, Zn, O and H, at 450 eV, in a periodic amorphous cell of about 72 metal atoms, made self-consistent at the one k-point (¼, ¼, ¼). Each run begins with a rough one in PBEsol, which in a charged cell gives a BRMIX warning, as it starts from neutral atoms. Every run is a single point at a structure that r²SCAN relaxed in our DFT code, in a cell that a learned potential had quenched. A defect's structure is a minimum from a search about one site. It needn't be the lowest there, nor its charge the stable one. The cell has one defect for about 100 O, and a uniform background cancels any charge. Its O are matched to the perfect film's by the least movement, which also names any vacant site, and a distance from the defect is from the nearest of that site and its H. r²SCAN and LAK are meta-GGAs, and HSE06 is a screened hybrid. A quadrupole coupling, as NMR sees it, is C_Q = eQV_zz/h, where V_zz is the largest principal value in size of the electric field gradient at the nucleus, with the atoms at rest and no spin. η is that tensor's asymmetry, from 0 to 1, and near 1 the sign of C_Q means little. Q is 2.85783 for ²H, −25.58 for ¹⁷O, 772 for ¹¹⁵In, 107 for ⁷¹Ga and 122 for ⁶⁷Zn, in mb (Pyykkö, Mol. Phys. 116, 1328, 2018), the last good to 8%. The cores are frozen, so their polarisation is left out. The atoms described are any H, any hydroxyl's O, the nearest metal to any H on metal and, where electrons are trapped, the nearby metal or pair of metals whose spheres gain most s electrons in r²SCAN. Beside an H, those must also match the metals that hold the electrons in our DFT code. If that leaves no O or no metal, the most changed one is added, which is that within 4 Å whose 1s level the defect moves most, up or down. In, Ga and Zn count as bonded to O within 2.65, 2.35 and 2.5 Å, and to H within 2.45, 2.2 and 2.25, and H to O within 1.3.", "film's_making": "The film is modelled by 8 cubic, periodic and stoichiometric cells of 174 atoms, with no surface and no hydrogen of their own. A learned potential cooled each from a melt, at 10 K/ps from 1,900 to 700 K, at no pressure. r²SCAN relaxed the cells to zero pressure, though a cube keeps a shear stress of about 1 GPa, and aged them: it put a vacancy (neutral, and +2) or a proton at each O, or a hydride beside each metal atom, relaxed, undid that and relaxed again, and kept any form that was over 0.04 eV lower with no O–O or metal–metal bond. A wider search can still find lower ones. A sputtered or ALD film isn't made so, and its structure may differ.", "known_errors": "Against PySCF's r²SCAN with all electrons in 11 small molecules, the gradients at In, Ga and Zn were on average 10 to 12% too small with the usual potentials, and 2 to 4% with semicore ones, which free the next s and p shells. With either they were about 4% too small at O, and 3% too large at H. In four cells of amorphous InGaZnO₄, semicore potentials raised In's by 10%, Ga's by 9% and Zn's by 4%. No value here is corrected for that. In five defects' cells with the usual potentials, a cutoff of 600 eV or four k-points moved an element's in r²SCAN by under 1% on average. No larger cell was tried, and no second code has repeated a film.", "lab_check": "Against seven measured couplings of Zn, Ga and O in crystalline oxides and hydroxides, r²SCAN's median miss was 20%, which misses our bar of 15%, LAK's 20% and HSE06's 18%. r²SCAN's were 20 to 26% too small at three Ga, 43% at the one Zn, and up to 17% too large at three O. With semicore potentials, which we tried afterwards, its median miss was 18%. We found none at In or H, or in a film.", "series": "Quadrupole couplings: added H atoms in amorphous In–Ga–Zn oxide (In:Ga:Zn = 3:2:1)", "cell": {"name": "cell 8, site 85", "atoms_with_no_defect": "In36 Ga24 Zn12 O102", "side_Å": 13.08, "film's_density_g/cm³": 6.15}, "charge": "−1", "hydrogen_is": "H on metal", "atoms_within_4_Å_of_the_defect_or_described_below,_by_their_numbers_in_this_cell,_xyz_in_Å": "H 174: 0.00 0.00 0.00; In 20: 0.09 0.26 -1.73; Zn 71: -1.64 0.68 1.08; O 98: -0.85 2.35 0.44; O 149: -0.64 -2.60 -0.41; Ga 58: -0.38 -2.35 1.35; O 80: -1.15 -0.95 2.38; O 88: -2.83 -0.40 0.02; O 140: 1.31 -1.83 1.82; O 125: 1.34 -1.31 -2.47; Zn 70: -2.29 -1.87 -1.03; O 162: 3.10 -0.54 -0.17; O 135: -1.63 -0.58 -2.65; O 85: 1.86 1.34 -2.30; O 102: -0.74 2.06 -2.67; Ga 44: 2.66 -2.13 0.62; In 32: 0.99 2.99 1.52; Zn 64: 0.72 -3.02 -1.67; O 95: 2.58 2.36 0.39; Ga 51: -0.98 3.18 -1.21; In 19: 0.58 -0.54 3.54; O 155: 1.31 1.52 3.16; In 1: 3.22 -0.29 -2.34", "about_this_form": ["This form came from a search for H on metal, which usually isn't the lowest at this charge: in r²SCAN a hydroxyl beside a metal–metal bond is often lower."], "nuclei": [{"nucleus": "²H of atom 174", "is": "an H on metal", "neighbours_(and_how_many_O_each_metal_has)": "In at 1.76 Å (4 O), Zn at 2.08 Å (4 O); nearest O at 2.53 and 2.71 Å", "C_Q_MHz": {"r²SCAN": 0.059, "LAK": 0.061, "HSE06": 0.06}, "η": {"r²SCAN": 0.14, "LAK": 0.14, "HSE06": 0.16}}, {"nucleus": "¹⁷O of atom 98", "is": "the most changed O within 4 Å", "neighbours_(and_how_many_O_each_metal_has)": "Ga at 1.85 Å (4 O), Zn at 1.95 Å (4 O), In at 2.23 Å (5 O)", "from_the_defect_Å": 2.53, "in_the_perfect_film": "Ga at 1.92 Å (4 O), Zn at 1.97 Å (4 O), In at 2.17 Å (6 O)", "moved_from_there_Å": 0.95, "in_the_perfect_film_in_r²SCAN": {"C_Q_MHz": 3.99, "η": 0.63}, "C_Q_MHz": {"r²SCAN": 5.64, "LAK": 5.28, "HSE06": 5.82}, "η": {"r²SCAN": 0.54, "LAK": 0.55, "HSE06": 0.53}}, {"nucleus": "¹¹⁵In of atom 20", "is": "the nearest metal to an H on metal", "neighbours": "O at 2.12, 2.14, 2.15 and 2.19 Å; H at 1.76 Å; nearest metal Ga at 3.15 Å", "from_the_defect_Å": 1.76, "in_the_perfect_film": "O at 2.10, 2.15, 2.15, 2.17, 2.36 and 2.36 Å; nearest metal Ga at 3.00 Å", "moved_from_there_Å": 0.12, "in_the_perfect_film_in_r²SCAN": {"C_Q_MHz": 243, "η": 0.16}, "C_Q_MHz": {"r²SCAN": -184, "LAK": -181, "HSE06": -193}, "η": {"r²SCAN": 0.43, "LAK": 0.45, "HSE06": 0.42}}], "other_atoms_within_4_Å": {"columns": "the atom (and its neighbours), its distance from the defect in Å, C_Q in MHz in the perfect film in r²SCAN, the same here in r²SCAN, LAK and HSE06, and η here in r²SCAN", "rows": ["Zn 71 (4 O and 1 H, was 4 O) 2.08 27.1 23.5 23.9 23.9 0.52", "O 149 (GaZn2, was InGaZn2) 2.71 -2.86 4.77 4.51 4.89 0.55", "Ga 58 (4 O) 2.74 14.3 19.2 19.1 19.9 0.49", "O 80 (InGa2Zn) 2.81 -2.71 -2.99 -2.88 -3.04 0.69", "O 88 (GaZn2) 2.86 3.76 4.73 4.46 4.86 0.15", "O 140 (InGa2) 2.90 4.76 4.88 4.50 5.10 0.46", "O 125 (In3Zn) 3.10 2.83 2.49 2.32 2.62 0.81", "Zn 70 (5 O) 3.13 8.8 16.2 16.5 16.9 0.79", "O 162 (In2Ga) 3.15 5.22 5.71 5.34 5.90 0.23", "O 135 (In3Zn) 3.16 2.40 2.31 2.11 2.53 0.67", "O 85 (In4) 3.24 -1.95 -1.73 -1.60 -1.84 0.48", "O 102 (In2Ga, was In3Ga) 3.45 -2.97 3.28 3.15 3.36 0.92", "Ga 44 (4 O) 3.46 10.5 11.1 11.1 11.5 0.55", "In 32 (5 O, was 4 O) 3.50 -435 -377 -376 -398 0.33", "Zn 64 (4 O) 3.52 -22.1 23.5 24.0 23.9 0.35", "O 95 (In3) 3.52 6.18 6.21 5.72 6.50 0.33", "Ga 51 (4 O) 3.54 19.0 19.9 20.0 20.6 0.35", "In 19 (6 O) 3.63 199 150 149 157 0.96", "O 155 (In3Zn) 3.75 2.54 2.44 2.33 2.57 0.28", "In 1 (5 O, was 6 O) 3.99 208 217 216 227 0.38"]}, "run_times": ["r²SCAN ground state, with core levels and field gradients, in VASP, 2 runs (174 to 175 atoms): 655 to 703 s each on 16 vCPUs (Intel Xeon).", "LAK ground state, with core levels and field gradients, in VASP (175 atoms): 1,166 s on 16 vCPUs (AMD EPYC).", "HSE06 ground state, with core levels and field gradients, in VASP (175 atoms): 3,985 s on 16 vCPUs (AMD EPYC)."]}